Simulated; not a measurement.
{"step": "Mo(NH2)(PF3)2* → Mo(NH)(PF3)2* + H*", "face": "β-Mo₂N(001)", "about": "Part of a network of reactions for the thermal atomic layer deposition of Mo2N on itself. The slab was cut from the crystal at rev-vdW-DF2's lattice (a = 4.244, c = 7.987 Å), and is 10.3 Å thick, with its lowest 67% of atoms held and Mo and N outermost. In rev-vdW-DF2 it had the lowest surface energy of 12 endings with the film's own formula, of 8 low-index faces that aren't polar, each in its smallest cell. In rev-vdW-DF2's tests of this slab with Cl, CO and an adatom, a finer k-mesh than the energies' moved an energy of adsorption by up to 0.03 eV (1.3%), a wider cell (where the site was the same) by 0.01 eV (0.4%), and more held layers by 0.01 eV (0.6%), where the percentages are of those energies' mean size. In rev-vdW-DF2 3.5% of the bulk crystal's phonon modes are imaginary, down to 125i cm⁻¹, so it may distort, though this slab didn't. By that functional's static energies this ending would take up more N wherever the film is stable, so a lone fragment here binds to a face that would probably be partly covered. Vibrations are taken on a rigid slab, so by the reduced mass the stretch of a bond to one of its N, other than H's, can be a quarter or more too low. The film is taken to be this form of the crystal, though it may grow in another, or be amorphous.", "method": "Plane-wave PAW DFT in our DFT code. rev-vdW-DF2 made the structures and vibrations, from starts that learned potentials proposed, and r²SCAN+rVV10, optB88-vdW and RPBE are single points on those structures. optB88-vdW is close kin to rev-vdW-DF2, so their agreement shows little, and RPBE has no dispersion, so it binds large fragments too weakly. A star marks what is adsorbed. Each fragment is alone in its cell on a clean face, where a film that grows is crowded and rough. Energies are electronic, with no zero-point energy unless they say so. The slab is Mo108N54, with its lowest 108 atoms held, in a cell of 1.62 nm² by 27.5 Å, with a dipole correction. Its k-mesh is 2×2 shifted for structures and 2×2 shifted for energies, which are extrapolated from a Gaussian smearing of 0.2 eV. Each energy had a search for lower electronic states. rev-vdW-DF2's also tested for a magnet, and the other methods have spin only where it found one. Wavenumbers are with the slab held still, so by the reduced mass the stretch of a bond to one of its atoms is too low, by up to about half where that atom is much the lighter. Reactants and products are each at their lowest found, and apart, from runs that aren't among those timed here. Atoms count as bonded within 1.22 times the sum of their covalent radii plus 0.1 Å, and hollows of different stacking aren't told apart.", "search": "The learned potential PET-MAD began 18 scans and 40 guesses with the bonds half made, and refined the lowest, which it also tried at 24 other places. Another learned potential climbed from 32 copies of the lowest tops. DFT tried 4 of the lowest paths, and a lower one may exist. Moves between sites and conformers are taken to be faster than the step. One calculator jumped between all these structures, which is the likely cause of any warning on its trajectory's energy.", "known_errors": ["Against 15 barriers of small molecules on Ru, Rh, Ir and NiAl, derived from measurements (three are those of functionals that match molecular beams, one of them RPBE), the mean absolute error was 0.41 eV (46% of the mean size) in rev-vdW-DF2, 0.50 (55%) in r²SCAN+rVV10, 0.35 (39%) in optB88-vdW and 0.16 (18%) in RPBE. On average rev-vdW-DF2 put the 7 from the gas 0.56 eV (77%) too low, the 5 splittings on the surface 0.29 eV (31%) too low and the 3 recombinations 0.28 eV (22%) too high. In rev-vdW-DF2, 29 differences between them of over 0.2 eV (0.87 on average) were 58% off, and 86% had the right sign. So rev-vdW-DF2 missed our pass mark (0.2 eV and 25%, with differences under 50% off and 85% right in sign). RPBE met it. Trends between faces are barely tested. No measured case had a halogen, a precursor or a large ligand, or was on Mo or a silicide.", "In all 26 whole reactions that were checked against tabulated enthalpies (of metal halides, carbonyls and RuO₄), all four methods put the way from the gaseous precursor to the film too far uphill, by a mean 1.6 to 1.9 eV a molecule (47% to 57% of the mean size). Their spread doesn't show this error, and how it's shared among the steps is unknown.", "A random 162 steps were searched again on PET-MAD alone, about three times as hard and from another seed. In rev-vdW-DF2 its top was over 0.1 eV lower (about 14% of a typical barrier) in 24, and that much higher in 11. Only 10 of the lower ones were converged saddles that lead to the products, and those were at most 0.5 eV lower.", "As a test of the program alone, VASP made r²SCAN+rVV10 single points on the same structures for 1099 steps of smaller fragments without spin. Its barriers differed from our DFT code's by a mean 0.004 eV (0.6% of their mean size), and by at most 0.03."], "outcome": "The top is a saddle that was converged on DFT's forces, with a negative curvature along its mode. DFT relaxations from its two sides gave the structures before and after it. Those could stop at 0.05 eV/Å, so either may be a shelf and no true minimum.", "top_above_the_reactants_eV": {"rev-vdW-DF2": 1.28, "r²SCAN+rVV10": 1.34, "optB88-vdW": 1.35, "RPBE": 1.37, "range": "0.09 eV, 7% of their mean size (0.07 eV without RPBE)"}, "reaction_energy_eV": {"rev-vdW-DF2": 0.0, "r²SCAN+rVV10": 0.09, "optB88-vdW": 0.1, "RPBE": -0.06, "range": "0.16 eV, of values near zero (0.10 eV without RPBE)", "signs": "differ, but only by RPBE's"}, "rates": {"about": "By transition-state theory, at kT/h over the highest in free energy of the top and the two sides, with no tunnelling, diffusion or count of equivalent paths. Where two fragments meet, a constant is per site, and is to be multiplied by both coverages. The adsorbate's atoms vibrate harmonically on a rigid slab, with imaginary modes and those under 50 cm⁻¹ raised to that, which understates the entropy of what is loosely bound.", "°C": [200, 300, 400], "forward": {"rev-vdW-DF2_zero_point_change_to_the_top_eV": -0.24, "rev-vdW-DF2_prefactor_over_the_top_at_300_°C_per_s": "3.5e+13", "log10_rate_constant_per_s": {"rev-vdW-DF2": [2.3, 4.4, 5.8], "r²SCAN+rVV10": [1.7, 3.9, 5.4], "optB88-vdW": [1.6, 3.8, 5.3], "RPBE": [1.4, 3.6, 5.2], "range": [0.9, 0.8, 0.6], "range_without_RPBE": [0.7, 0.6, 0.5]}}, "backward": {"rev-vdW-DF2_zero_point_change_to_the_top_eV": -0.04, "rev-vdW-DF2_prefactor_over_the_top_at_300_°C_per_s": "2.2e+13", "log10_rate_constant_per_s": {"rev-vdW-DF2": [0.1, 2.5, 4.2], "r²SCAN+rVV10": [0.4, 2.7, 4.3], "optB88-vdW": [0.4, 2.7, 4.4], "RPBE": [-1.5, 1.2, 3.0], "range": [1.9, 1.5, 1.4], "range_without_RPBE": [0.3, 0.2, 0.2]}}}, "in_rev-vdW-DF2": {"apart": {"Mo(NH2)(PF3)2*": "Mo to 3 Mo and 1 N; F to 1 Mo (×3); N to 1 Mo", "Mo(NH)(PF3)2*": "Mo to 4 Mo and 1 N; P to 1 Mo; F to 1 Mo (×2); N to 2 Mo", "H*": "H to 4 Mo"}, "along_the_path": {"before": {"eV_against_the_top_on_the_structures_mesh": -1.31, "parting_N10–H11_Å": 1.03, "bonded": "Mo to 3 Mo and 1 N; F to 1 Mo (×3); N to 1 Mo"}, "top": {"eV_against_the_top_on_the_structures_mesh": 0.0, "parting_N10–H11_Å": 1.33, "bonded": "Mo to 4 Mo and 1 N; F to 1 Mo (×3); N to 2 Mo; H to 1 Mo"}, "after": {"eV_against_the_top_on_the_structures_mesh": -0.8, "parting_N10–H11_Å": 2.29, "bonded": "Mo to 4 Mo and 1 N; F to 1 Mo (×3); N to 2 Mo; H to 2 Mo"}}, "at_the_top": {"bonds_to_the_slab_Å": {"Mo1–N(s)": [2.11], "Mo1–Mo(s)": [2.45, 2.93, 2.97, 3.32], "F4–Mo(s)": [2.5], "F5–Mo(s)": [2.36], "F6–Mo(s)": [2.4], "N10–Mo(s)": [2.14, 2.38], "H11–Mo(s)": [1.98]}, "own_bonds_Å": {"Mo1–P3": 2.31, "F2–P3": 1.6, "P3–F4": 1.67, "P3–F5": 1.7, "Mo1–P7": 2.31, "F6–P7": 1.7, "P7–F8": 1.6, "P7–F9": 1.59, "Mo1–N10": 2.25, "N10–H11": 1.33}, "bader_charge_e": -1.21, "bader_charges_e": {"Mo1": 0.65, "F2": -0.79, "P3": 1.78, "F4": -0.81, "F5": -0.8, "F6": -0.81, "P7": 1.96, "F8": -0.8, "F9": -0.79, "N10": -1.21}, "work_function_eV": {"clean": 4.16, "with_it": 4.51}, "d_band_centre_of_the_bonded_atoms_when_clean_eV": -0.32, "largest_move_of_a_slab_atom_Å": 0.39, "wavenumbers_cm-1": "1146i 32 59 68 78 85 97 116 122 172 177 193 208 219 249 266 297 320 332 339 352 369 481 488 492 494 514 528 585 686 751 766 805 858 1341 3347", "structure_Å": "Mo1 0.00 0.00 1.60; F2 -2.01 -1.54 3.89; P3 -1.77 -1.30 2.33; F4 -3.42 -1.21 2.05; F5 -1.86 -2.97 2.03; F6 1.91 -2.92 2.04; P7 1.36 -1.48 2.74; F8 2.85 -1.06 3.15; F9 0.98 -2.26 4.06; N10 1.44 1.72 1.46; H11 1.72 2.91 0.94; H12 1.95 1.94 2.33; Mo(s) 0.13 2.77 -0.23; Mo(s) 0.05 -1.51 -0.33; N(s) 0.01 0.72 -0.38; Mo(s) -2.18 0.66 -0.24; Mo(s) 2.27 0.67 -0.20; Mo(s) -4.19 -1.45 -0.32; Mo(s) -2.09 -3.54 -0.25; Mo(s) 2.19 -3.54 -0.26"}}, "notes": ["Whatever has over nine atoms other than H is in a wider cell than the rest. Each energy is taken against its own cell's clean slab."], "run_times": ["a search for a fragment's poses with the learned potential PET-MAD (174 atoms): 2,831 s on 16 vCPUs (Intel Xeon).", "a search for a step's saddles with the learned potential PET-MAD (174 atoms): 4,456 s on 16 vCPUs (Intel Xeon).", "rev-vdW-DF2 search for a saddle and its ends in our DFT code, with the learned potential PET-MAD choosing the steps, 2 runs (174 atoms): 2,504 to 4,560 s each on 16 vCPUs (AMD EPYC, Intel Xeon).", "rev-vdW-DF2 relaxation of a slab in our DFT code (162 atoms): 446 s on 16 vCPUs (Intel Xeon).", "rev-vdW-DF2 single point on a slab in our DFT code, with a search for lower electronic states, 3 runs (162 to 174 atoms): 73 to 1,664 s each on 16 vCPUs (AMD EPYC, Intel Xeon).", "r²SCAN+rVV10 single point on a slab in our DFT code, with a search for lower electronic states, 2 runs (162 to 174 atoms): 229 to 737 s each on 16 vCPUs (AMD EPYC, Intel Xeon).", "optB88-vdW single point on a slab in our DFT code, with a search for lower electronic states, 2 runs (162 to 174 atoms): 84 to 88 s each on 16 vCPUs (AMD EPYC, Intel Xeon).", "RPBE single point on a slab in our DFT code, with a search for lower electronic states, 2 runs (162 to 174 atoms): 68 to 186 s each on 16 vCPUs (AMD EPYC, Intel Xeon).", "searches for saddles and their ends with a learned potential, and not DFT (174 atoms): 19 s on one shared H100.", "rev-vdW-DF2 force constants of an adsorbate by finite differences in our DFT code, 2 runs (174 atoms): 2,471 to 5,167 s each on 16 vCPUs (AMD EPYC, Intel Xeon)."]}